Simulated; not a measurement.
{"material": "Sr(111) on C-ended Ti₃AlC(001) (antiperovskite structure)", "family": "metal films on conducting carbides and nitrides", "design": {"metal": "Sr(111)", "substrate": "Ti3AlC(001):C"}, "interface": "Sr(111) on C-ended Ti₃AlC(001) (antiperovskite structure)", "metal_structure": "fcc", "model": "A clean film on a clean face, at 0 K. It is strained to a common cell with at least six of its atoms to a layer, and never to a smaller one or a multiple of that, even where the two lattices match, so it usually meets the face at many different sites. The work of adhesion is the work to part them, or twice the metal's surface energy if that is less. The contact angle follows from it by the Young–Dupré equation.", "method": "r²SCAN+rVV10 with PAW at 450 eV, in the DFT code. The learned potential PET-MAD searched for the face's reconstruction and the film's placing, and DFT relaxed the lowest that it found, with the ceramic's lower half held and the film's outer layers rigid. There is no dipole correction. Each material's crystal and surface energy, and an insulator's band edges, were calculated once beforehand, and aren't among this design's timed runs.", "check_against_measurements": {"summary": "The work of adhesion was compared with published wetting, mostly read at second hand (Samsonov 1980, Xiao 1996, Nicholas 1998, Frage 2002, and others). Nearly all is of liquid drops, whose works were divided by 0.78, the median ratio of the liquids' measured tensions to the calculated surface energies. Only six pairs on these crystals were scored, too few for a verdict. Changes between Ag, Cu, Co and Ni on TiN were 0.89 J/m² off, against 1.68 for predicting none. The one change of substrate was 2.7 J/m² off, against a single doubtful angle for Co on ZrN, so the least change is supported only for a change of metal. On TiN and TiC, Ag, Cu, Co and Sn came out 0.5 to 1.2 J/m² too high. Pairs that reacted in the laboratory or were disputed were left out, though some are allowed here, such as Co on TiC. The angle was not scored, and the height is unchecked. Those six are all on the rock salt structure. Two that were found later, Cu on Mo₂C and Ag on Ti₂SnC, were missed by 0.1 and 0.2 J/m². The second was calculated to wet fully, so its value is just twice silver's surface energy. The other structures are unchecked, as are films of Sb, Bi and compounds.", "properties": {"work of adhesion": {"bar": "missed, with an error in a change of 1.30 J/m² where at most 0.45 was allowed, on 4 independent changes where 8 were needed", "least_change_taken_as_resolved": "1.5 J/m²"}}}, "warnings": ["This face's ending names its highest atoms, or an ionic crystal's highest cation, which needn't make up its whole outer plane.", "To fit the cell, the film is strained by over 7% in one direction, far more than a thick film would hold. The work to part is that strained film's, while the metal's surface energy, which sets the contact angle and caps the work of adhesion, is the unstrained one."], "work_of_adhesion_J_per_m2": 0.86, "work_to_part_J_per_m2": 1.71, "work_to_part_before_sides_relax_J_per_m2": 1.84, "work_to_part_by_PET_MAD_J_per_m2": 1.25, "given_back_as_sides_relax_J_per_m2": {"film": 0.04, "ceramic": 0.09}, "contact_angle_degrees": 0, "metal_surface_energy_J_per_m2": 0.43, "ceramic_surface_energy_mean_of_both_faces_J_per_m2": 2.25, "first_layer_above_highest_ceramic_atom_angstrom": 2.46, "first_layer_to_nearest_ceramic_atom": {"Sr–Ti": {"least_angstrom": 3.03, "mean_angstrom": 3.25, "film_atoms": 9, "film_atoms_near_the_least": 7, "near_means_within_angstrom": 0.35}, "Sr–Al": {"least_angstrom": 4.82, "mean_angstrom": 5.15, "film_atoms": 9, "film_atoms_near_the_least": 5, "near_means_within_angstrom": 0.35}, "Sr–C": {"least_angstrom": 2.67, "mean_angstrom": 2.95, "film_atoms": 9, "film_atoms_near_the_least": 6, "near_means_within_angstrom": 0.35}}, "in_the_top_angstrom_of_a_cell_of_the_bare_face": "1 C and 2 Ti", "area_angstrom2": 138.5, "film_principal_strains": [0.056, -0.0855], "angle_as_laid_between_film_shortest_in_plane_bond_and_face_shortest_repeat_degrees": 18.4, "k_mesh": [3, 2, 1], "crystals": ["Ti₃AlC is indexed in Pm-3m, with a = 4.160 Å, as DFT relaxed it. It started from the Materials Project's entry mp-3271, which PET-MAD relaxed first."], "structure_relaxed_by_PET_MAD": {"cell_angstrom": [[-8.321, 8.321, 0.0], [-4.16, -12.481, 0.0], [0.0, 0.0, 30.563]], "elements": ["Ti", "Ti", "Ti", "Ti", "Ti", "Ti", "Ti", "Ti", "Al", "Al", "Al", "Al", "Al", "Al", "Al", "Al", "Ti", "Ti", "Ti", "Ti", "Ti", "Ti", "Ti", "Ti", "Ti", "Ti", "Ti", "Ti", "Ti", "Ti", "Ti", "Ti", "C", "C", "C", "C", "C", "C", "C", "C", "Ti", "Ti", "Ti", "Ti", "Ti", "Ti", "Ti", "Ti", "Al", "Al", "Al", "Al", "Al", "Al", "Al", "Al", "Ti", "Ti", "Ti", "Ti", "Ti", "Ti", "Ti", "Ti", "Ti", "Ti", "Ti", "Ti", "Ti", "Ti", "Ti", "Ti", "C", "C", "C", "C", "C", "C", "C", "C", "Sr", "Sr", "Sr", "Sr", "Sr", "Sr", "Sr", "Sr", "Sr", "Sr", "Sr", "Sr", "Sr", "Sr", "Sr", "Sr", "Sr", "Sr", "Sr", "Sr", "Sr", "Sr", "Sr", "Sr", "Sr", "Sr", "Sr", "Sr", "Sr", "Sr", "Sr", "Sr", "Sr", "Sr", "Sr", "Sr"], "positions_angstrom": [[-6.241, -2.08, 5.5], [-6.241, 2.08, 5.5], [-6.241, 6.24, 5.5], [-2.081, -6.241, 5.5], [-2.081, -2.08, 5.5], [-2.081, 2.08, 5.5], [-6.241, -6.241, 5.5], [-10.401, -2.08, 5.5], [-8.321, -4.16, 5.611], [-8.321, 0.0, 5.611], [-8.321, 4.16, 5.611], [-4.16, -8.321, 5.611], [-4.16, -4.16, 5.611], [-4.16, 0.0, 5.611], [-4.16, 4.16, 5.611], [-0.0, 0.0, 5.611], [-6.241, -4.16, 7.549], [-6.241, -0.0, 7.549], [-6.241, 4.16, 7.549], [-10.401, -0.0, 7.549], [-2.08, -4.16, 7.549], [-2.08, -0.0, 7.549], [-6.241, -8.321, 7.549], [-10.401, -4.16, 7.549], [-8.321, -2.08, 7.549], [-8.321, 2.08, 7.549], [-8.321, 6.24, 7.549], [-4.16, -6.241, 7.549], [-4.16, -2.08, 7.549], [-4.16, 2.08, 7.549], [-8.321, -6.241, 7.549], [-4.16, -10.401, 7.549], [-6.241, -2.08, 7.549], [-6.241, 2.08, 7.549], [-6.241, 6.24, 7.549], [-2.08, -6.241, 7.549], [-2.08, -2.08, 7.549], [-2.08, 2.08, 7.549], [-6.241, -6.241, 7.549], [-10.401, -2.08, 7.549], [-6.236, -2.074, 9.607], [-6.228, 2.09, 9.621], [-6.265, 6.268, 9.643], [-2.092, -6.251, 9.612], [-2.027, -2.021, 9.638], [-2.047, 2.066, 9.655], [-6.243, -6.254, 9.625], [-10.461, -2.124, 9.644], [-8.342, -4.175, 9.64], [-8.304, 0.023, 9.58], [-8.305, 4.182, 9.628], [-4.174, -8.336, 9.669], [-4.181, -4.178, 9.58], [-4.141, 0.022, 9.641], [-4.151, 4.165, 9.682], [-0.003, 0.01, 9.766], [-6.24, -4.116, 11.51], [-6.244, -0.02, 11.512], [-6.255, 4.133, 11.573], [-10.342, 0.004, 11.412], [-2.109, -4.166, 11.359], [-2.143, -0.012, 11.696], [-6.221, -8.287, 11.632], [-10.372, -4.156, 11.71], [-8.302, -2.046, 11.375], [-8.357, 2.092, 11.501], [-8.334, 6.189, 11.699], [-4.134, -6.218, 11.553], [-4.157, -2.122, 11.383], [-4.191, 2.07, 11.59], [-8.302, -6.221, 11.601], [-4.143, -10.36, 11.76], [-6.227, -2.066, 11.988], [-6.283, 2.055, 11.869], [-6.237, 6.225, 11.877], [-10.4, 2.092, 12.007], [-2.134, -2.142, 12.04], [-2.094, 2.094, 11.912], [-6.216, -6.188, 11.854], [-10.326, -2.026, 12.011], [-15.354, -12.257, 14.41], [-12.734, -4.212, 14.576], [-21.087, -6.761, 14.397], [-14.157, -8.314, 14.37], [-18.302, 1.536, 14.511], [-18.471, -9.868, 14.486], [-19.306, -2.481, 14.499], [-15.236, -1.47, 14.548], [-16.98, -5.627, 14.383], [-18.01, -12.047, 18.112], [-15.31, -3.791, 18.056], [-15.292, -14.805, 18.02], [-16.64, -7.925, 18.031], [-12.483, -6.545, 18.087], [-20.806, -9.257, 18.084], [-13.825, -10.665, 18.067], [-17.972, -0.929, 18.133], [-19.41, -5.122, 18.045], [-16.41, 0.651, 21.561], [-17.797, -3.509, 21.561], [-13.637, -2.122, 21.561], [-19.184, -7.67, 21.561], [-15.024, -6.283, 21.561], [-10.863, -4.896, 21.561], [-16.41, -10.443, 21.561], [-12.25, -9.056, 21.561], [-13.637, -13.217, 21.561], [-15.948, -12.755, 25.063], [-13.175, -4.434, 25.063], [-21.495, -7.208, 25.063], [-14.561, -8.594, 25.063], [-18.722, 1.113, 25.063], [-18.722, -9.981, 25.063], [-20.109, -3.047, 25.063], [-15.948, -1.66, 25.063], [-17.335, -5.821, 25.063]]}, "structure_relaxed_by_DFT": {"cell_angstrom": [[-8.321, 8.321, 0.0], [-4.16, -12.481, 0.0], [0.0, 0.0, 30.563]], "elements": ["Ti", "Ti", "Ti", "Ti", "Ti", "Ti", "Ti", "Ti", "Al", "Al", "Al", "Al", "Al", "Al", "Al", "Al", "Ti", "Ti", "Ti", "Ti", "Ti", "Ti", "Ti", "Ti", "Ti", "Ti", "Ti", "Ti", "Ti", "Ti", "Ti", "Ti", "C", "C", "C", "C", "C", "C", "C", "C", "Ti", "Ti", "Ti", "Ti", "Ti", "Ti", "Ti", "Ti", "Al", "Al", "Al", "Al", "Al", "Al", "Al", "Al", "Ti", "Ti", "Ti", "Ti", "Ti", "Ti", "Ti", "Ti", "Ti", "Ti", "Ti", "Ti", "Ti", "Ti", "Ti", "Ti", "C", "C", "C", "C", "C", "C", "C", "C", "Sr", "Sr", "Sr", "Sr", "Sr", "Sr", "Sr", "Sr", "Sr", "Sr", "Sr", "Sr", "Sr", "Sr", "Sr", "Sr", "Sr", "Sr", "Sr", "Sr", "Sr", "Sr", "Sr", "Sr", "Sr", "Sr", "Sr", "Sr", "Sr", "Sr", "Sr", "Sr", "Sr", "Sr", "Sr", "Sr"], "positions_angstrom": [[-6.241, -2.08, 5.5], [-6.241, 2.08, 5.5], [-6.241, 6.24, 5.5], [-2.081, -6.241, 5.5], [-2.081, -2.08, 5.5], [-2.081, 2.08, 5.5], [-6.241, -6.241, 5.5], [-10.401, -2.08, 5.5], [-8.321, -4.16, 5.611], [-8.321, 0.0, 5.611], [-8.321, 4.16, 5.611], [-4.16, -8.321, 5.611], [-4.16, -4.16, 5.611], [-4.16, 0.0, 5.611], [-4.16, 4.16, 5.611], [-0.0, 0.0, 5.611], [-6.241, -4.16, 7.549], [-6.241, 0.0, 7.549], [-6.241, 4.16, 7.549], [-10.401, 0.0, 7.549], [-2.08, -4.16, 7.549], [-2.08, 0.0, 7.549], [-6.241, -8.321, 7.549], [-10.401, -4.16, 7.549], [-8.321, -2.08, 7.549], [-8.321, 2.08, 7.549], [-8.321, 6.24, 7.549], [-4.16, -6.241, 7.549], [-4.16, -2.08, 7.549], [-4.16, 2.08, 7.549], [-8.321, -6.241, 7.549], [-4.16, -10.401, 7.549], [-6.241, -2.08, 7.549], [-6.241, 2.08, 7.549], [-6.241, 6.24, 7.549], [-2.08, -6.241, 7.549], [-2.08, -2.08, 7.549], [-2.08, 2.08, 7.549], [-6.241, -6.241, 7.549], [-10.401, -2.08, 7.549], [-6.24, -2.085, 9.608], [-6.225, 2.097, 9.617], [-6.242, 6.249, 9.634], [-2.083, -6.244, 9.611], [-2.052, -2.058, 9.624], [-2.067, 2.078, 9.645], [-6.253, -6.254, 9.619], [-10.425, -2.103, 9.632], [-8.325, -4.17, 9.595], [-8.307, 0.012, 9.556], [-8.306, 4.165, 9.584], [-4.167, -8.327, 9.603], [-4.173, -4.175, 9.553], [-4.155, 0.009, 9.584], [-4.156, 4.161, 9.62], [0.005, 0.003, 9.656], [-6.232, -4.132, 11.462], [-6.243, -0.006, 11.442], [-6.254, 4.145, 11.515], [-10.354, -0.001, 11.382], [-2.104, -4.172, 11.35], [-2.131, -0.014, 11.511], [-6.217, -8.308, 11.52], [-10.37, -4.151, 11.554], [-8.295, -2.048, 11.374], [-8.345, 2.085, 11.447], [-8.326, 6.199, 11.536], [-4.149, -6.225, 11.468], [-4.141, -2.118, 11.365], [-4.173, 2.056, 11.499], [-8.308, -6.224, 11.527], [-4.139, -10.363, 11.565], [-6.208, -2.063, 11.903], [-6.271, 2.06, 11.865], [-6.231, 6.23, 11.886], [-10.411, 2.072, 11.924], [-2.085, -2.113, 11.963], [-2.083, 2.081, 11.939], [-6.224, -6.21, 11.858], [-10.354, -2.061, 11.949], [-15.313, -12.134, 14.373], [-12.871, -4.169, 14.463], [-21.213, -6.742, 14.383], [-14.196, -8.159, 14.35], [-18.315, 1.593, 14.492], [-18.475, -9.783, 14.454], [-19.399, -2.428, 14.453], [-15.329, -1.345, 14.483], [-17.17, -5.647, 14.344], [-18.024, -12.1, 17.97], [-15.358, -3.863, 17.917], [-15.338, -14.893, 17.898], [-16.681, -7.983, 17.916], [-12.528, -6.602, 17.946], [-20.838, -9.284, 17.969], [-13.853, -10.698, 17.968], [-17.981, -0.965, 18.017], [-19.471, -5.173, 17.934], [-16.418, 0.635, 21.446], [-17.805, -3.526, 21.446], [-13.645, -2.139, 21.446], [-19.192, -7.686, 21.446], [-15.032, -6.299, 21.446], [-10.871, -4.912, 21.446], [-16.418, -10.46, 21.446], [-12.258, -9.073, 21.446], [-13.645, -13.233, 21.446], [-15.956, -12.771, 24.948], [-13.182, -4.45, 24.948], [-21.503, -7.224, 24.948], [-14.569, -8.61, 24.948], [-18.73, 1.097, 24.948], [-18.73, -9.997, 24.948], [-20.116, -3.063, 24.948], [-15.956, -1.676, 24.948], [-17.343, -5.837, 24.948]]}, "work_of_adhesion_is_capped": "The calculated work to part is larger than the metal's own work of cohesion, so the work of adhesion is the latter. The work to part is the interface's, and a margin of under about 0.1 J/m² doesn't settle which would break first.", "run_times": ["search of a film's placings with PET-MAD (116 atoms): 121 s on 16 vCPUs (AMD EPYC).", "r²SCAN+rVV10 relaxation of a slab, 5 runs (36 to 116 atoms): 27 to 504 s each on 16 vCPUs (AMD EPYC)."]}